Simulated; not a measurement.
{"formula": "Ba2AgAl7", "space_group": "P-4m2", "property": "plasma frequency and Fermi velocity", "method": {"name": "r²SCAN", "program": "The DFT code and BoltzTraP2 26.3.1", "known_error": "In our tests on 28 metals, its plasma frequencies missed the measured ones by 13% in the median and were mostly too high, most of all in the magnets Fe and FeSn, at 1.7 and 2.6 times the measured."}, "notes": ["BoltzTraP2 interpolated the bands from 10332 irreducible k-points. The sums over the Fermi surface are at 300 K, without spin–orbit coupling. The plasma frequency is Drude's, unscreened. All electrons are taken to have one mean free path λ, which isn't calculated. Correlations that make electrons heavier are left out."], "values": {"plasma_frequency_eV": 3.5, "rms_fermi_velocity_1e5_m_per_s": 5.57, "resistivity_times_mean_free_path_1e-16_ohm_m2": 24.1, "lowest_plasma_frequency_eV": 2.39, "highest_plasma_frequency_eV": 3.93, "resistivity_times_mean_free_path_along_best_axis_1e-16_ohm_m2": 19.9, "resistivity_times_mean_free_path_along_worst_axis_1e-16_ohm_m2": 41.8}, "structure": {"cell": {"a": 4.555, "c": 11.385}, "sites": [["Ba", "2g", 0, 0.5, 0.252], ["Ag", "1a", 0, 0, 0], ["Al", "1b", 0.5, 0.5, 0], ["Al", "1c", 0.5, 0.5, 0.5], ["Al", "1d", 0, 0, 0.5], ["Al", "2g", 0, 0.5, 0.6323], ["Al", "2g", 0, 0.5, 0.8731]], "relaxed_in": "r²SCAN", "starting_structure": "a calculated one from the Alexandria database"}, "ground_state": {"method": "r²SCAN", "program": "dft", "energy_above_hull_meV_per_atom": 20, "magnetic_order": "none"}, "notes_on_the_results": {"notes": ["The plasma frequency is 3.93 eV in the ab plane and 2.39 along c, with a root mean square of 3.50. On their own k-mesh, these sums have 0.36 states per eV and atom at the Fermi level.", "The resistivity times λ is 19.9 × 10⁻¹⁶ Ω m² in the ab plane and 41.8 along c, with a harmonic mean of 24.1."]}, "run_times": {"this_property": ["r²SCAN single point with band energies (10 atoms, 196 k-points, bands at 40 k-points): 19 s on 4 vCPUs (AMD EPYC).", "r²SCAN single point with band energies, 17 runs (10 atoms, 196 k-points): from 13 s (bands at 93 k-points) to 61 s (bands at 1,879 k-points) on 16 vCPUs, summing to 9.1 min.", "BoltzTraP2, band interpolation and Boltzmann transport, 5 runs (10 atoms, 4 bands): from 5 s (40 irreducible k-points) to 17 s (1,440 irreducible k-points) on 4 vCPUs (AMD EPYC), summing to 40 s.", "BoltzTraP2, band interpolation and Boltzmann transport, 2 runs (10 atoms, 4 bands): 79 s (3,759 irreducible k-points) and 9.7 min (10,332 irreducible k-points) on 32 vCPUs.", "Together these used 8.4 vCPU-hours."]}}